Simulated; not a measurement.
{"formula": "ZrPtGa5", "space_group": "P4/mmm", "property": "plasma frequency and Fermi velocity", "method": {"name": "r²SCAN", "program": "The DFT code and BoltzTraP2 26.3.1", "known_error": "In our tests on 28 metals, its plasma frequencies missed the measured ones by 13% in the median and were mostly too high, most of all in the magnets Fe and FeSn, at 1.7 and 2.6 times the measured."}, "notes": ["BoltzTraP2 interpolated the bands from 2696 irreducible k-points. The sums over the Fermi surface are at 300 K, without spin–orbit coupling. The plasma frequency is Drude's, unscreened. All electrons are taken to have one mean free path λ, which isn't calculated. Correlations that make electrons heavier are left out."], "structure": {"cell": {"a": 4.279, "c": 6.628}, "sites": [["Zr", "1a", 0, 0, 0], ["Pt", "1b", 0, 0, 0.5], ["Ga", "1c", 0.5, 0.5, 0], ["Ga", "4i", 0, 0.5, 0.288]], "relaxed_in": "r²SCAN", "starting_structure": "a calculated one from the Alexandria database"}, "values": {"plasma_frequency_eV": 5.63, "rms_fermi_velocity_1e5_m_per_s": 7.45, "resistivity_times_mean_free_path_1e-16_ohm_m2": 12.3, "lowest_plasma_frequency_eV": 4.12, "highest_plasma_frequency_eV": 6.25, "resistivity_times_mean_free_path_along_best_axis_1e-16_ohm_m2": 10.1, "resistivity_times_mean_free_path_along_worst_axis_1e-16_ohm_m2": 21.7}, "ground_state": {"method": "r²SCAN", "program": "dft", "energy_above_hull_meV_per_atom": 66, "magnetic_order": "none"}, "notes_on_the_results": {"notes": ["The plasma frequency is 6.25 eV in the ab plane and 4.12 along c, with a root mean square of 5.63. On their own k-mesh, these sums have 0.38 states per eV and atom at the Fermi level.", "The resistivity times λ is 10.1 × 10⁻¹⁶ Ω m² in the ab plane and 21.7 along c, with a harmonic mean of 12.3."]}, "run_times": {"this_property": ["r²SCAN single point with band energies, 2 runs (7 atoms, 384 k-points): 7 s (bands at 75 k-points) and 8 s (bands at 168 k-points) on 4 vCPUs (AMD EPYC).", "r²SCAN single point with band energies, 7 runs (7 atoms, 384 k-points): from 6 s (bands at 396 k-points) to 34 s (bands at 2,696 k-points) on 16 vCPUs, summing to 91 s.", "BoltzTraP2, band interpolation and Boltzmann transport, 5 runs (7 atoms, 4 bands): from 7 s (75 irreducible k-points) to 65 s (2,696 irreducible k-points) on 4 vCPUs (AMD EPYC), summing to 1.8 min.", "Together these used 32 vCPU-minutes."]}}